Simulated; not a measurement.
{"material": "amorphous Hf₅₇Nb₂₃Ti₂₀ oxide", "nominal_atomic_percent": {"Hf": 18.3, "Nb": 7.38, "O": 67.9, "Ti": 6.42}, "how_its_cells_were_made": "The learned potential PET-MAD-S 1.6 cooled 6 melts of about 99 atoms (starting temperature 4300 to 4500 K) at 94 to 290 K/ps, with its pressure corrected to DFT's, to 45% of their starting temperature, and then to 300 K in a few ps. VASP, in r²SCAN+rVV10 without spin, then relaxed each glass's atoms and volume at 0 K. Springs kept the hot anions from pairing. So fast a quench leaves more disorder than a real glass has, and the composition may really crystallise or unmix.", "cell": "Number 2 of 6. One cell's values scatter about the glass's.", "atoms_in_the_cell": {"Hf": 18, "Nb": 6, "O": 65, "Ti": 7}, "structure": {"method": "A learned potential's quench, last relaxed in r²SCAN+rVV10 by our DFT code.", "cubic_cell_side_angstrom": 10.54, "positions_angstrom": {"Hf": [[8.07, 7.23, 8.73], [3.92, 7.92, 3.14], [8.05, 3.85, 8.06], [9.6, 10.53, 5.27], [8.9, 7.07, 5.68], [5.44, 5.83, 9.97], [4.5, 0.96, 3.49], [5.54, 1.77, 9.21], [0.59, 7.07, 2.9], [6.88, 6.73, 2.62], [6.24, 8.87, 5.76], [6.83, 4.29, 4.82], [9.21, 5.22, 0.87], [0.79, 6.67, 8.5], [5.59, 9.14, 0.5], [2.07, 8.67, 0.11], [0.56, 3.09, 8.75], [8.33, 0.14, 8.68]], "Nb": [[10.21, 4.22, 5.65], [3.9, 5.83, 6.52], [2.52, 1.92, 0.8], [9.12, 9.01, 1.27], [1.44, 10.14, 3.51], [2.63, 8.73, 6.02]], "O": [[9.0, 6.86, 2.21], [5.11, 7.24, 1.58], [4.47, 8.54, 6.55], [10.42, 6.07, 4.73], [5.8, 7.91, 4.02], [10.2, 9.29, 3.03], [9.33, 3.41, 2.01], [6.05, 4.71, 2.98], [9.8, 7.48, 7.44], [3.19, 4.08, 6.49], [2.16, 7.14, 7.05], [3.91, 8.74, 10.15], [1.73, 1.81, 7.75], [5.55, 5.4, 5.93], [7.25, 7.59, 6.95], [7.34, 8.64, 1.7], [7.64, 6.15, 4.39], [9.61, 6.26, 9.73], [0.48, 1.93, 1.15], [6.39, 0.03, 9.84], [1.12, 10.23, 5.4], [5.65, 3.64, 9.94], [0.15, 1.17, 3.65], [9.87, 10.38, 7.29], [7.12, 5.44, 8.81], [6.86, 3.17, 6.64], [8.84, 3.75, 4.56], [4.19, 4.91, 0.86], [0.73, 4.82, 7.7], [7.05, 10.46, 7.1], [1.41, 8.14, 4.42], [3.52, 6.88, 4.92], [0.97, 3.51, 4.57], [8.71, 8.98, 9.79], [7.62, 2.01, 8.93], [3.35, 9.66, 4.29], [2.19, 3.44, 2.13], [0.19, 8.04, 0.95], [10.06, 1.25, 9.33], [2.55, 0.86, 2.47], [7.16, 5.44, 0.92], [0.9, 8.73, 8.98], [4.57, 2.32, 1.88], [3.84, 1.45, 10.12], [2.44, 9.95, 7.44], [1.73, 0.16, 10.29], [5.84, 2.47, 4.39], [4.31, 6.0, 8.36], [6.4, 7.64, 9.8], [7.26, 2.49, 1.09], [4.85, 9.9, 2.21], [8.64, 5.25, 6.67], [8.91, 0.31, 1.06], [9.38, 3.68, 9.9], [0.47, 5.27, 1.81], [5.75, 0.06, 4.84], [9.72, 2.96, 7.13], [2.21, 8.86, 2.14], [2.54, 6.42, 2.44], [1.96, 3.49, 10.17], [3.23, 1.63, 4.98], [8.23, 1.34, 5.17], [4.82, 1.7, 7.33], [1.98, 6.48, 10.22], [8.43, 8.94, 5.03]], "Ti": [[1.0, 10.52, 8.49], [0.45, 2.9, 2.8], [6.59, 1.43, 5.84], [2.39, 5.14, 1.07], [3.2, 2.23, 6.6], [5.82, 3.58, 1.43], [9.06, 2.11, 0.61]]}}, "density": {"method": "The volume that VASP's r²SCAN+rVV10 gave after the learned potential's quench.", "known_error": "It was 4% from the measured density (root mean square) in 45 oxide glasses and dense films.", "g_per_cm3": 7.3}, "thermal_conductivity": {"method": "Calculated by the harmonic theory of Allen and Feldman, in r²SCAN+rVV10 without spin, by our plane-wave PAW DFT code. That relaxed the cell's atoms again at its volume, to 0.003 eV/Å, and found its force constants by perturbation theory, at 500 eV and Γ. They were interpolated to 4×4×4 wavevectors, with the long-ranged forces of the Born charges. A mode's diffusivity sums its couplings to the others by the heat flux, and we gave that sum's delta function a Gaussian's standard deviation of 1.2 meV, which is four spacings of the lower half of the modes. The modes have Bose–Einstein statistics, and the structure is frozen at every temperature. Anharmonicity, the long free paths of sound waves, any electrons' heat and a film's interfaces are left out.", "known_error": "It usually reads low, and it failed its check on films. For about 55 bulk oxide glasses at room temperature, it gave a median 0.8 of the measured value, and 0.65 to 1.1 for eight in ten. About a quarter of those were measured as diffusivities, which we multiplied by our own heat capacities. For 19 oxide and nitride films the median was 0.8 too, but that range was 0.5 to 1.6, and it predicted the changes between one laboratory's films no better than assuming none. In–Zn and In–Ga–Zn oxides read 0.45 to 0.75, and no oxide of Hf or Zr could be checked. Other temperatures are nearly unchecked, and the cold values can be much lower still, as Si₃N₄'s was at 100 K.", "cautions": ["Some of these results are doubtful; see the notes after them."], "at_300_k_w_per_m_k": 0.893, "along_x_y_and_z_at_300_k_w_per_m_k": [0.906, 0.93, 0.844], "by_temperature_w_per_m_k": {"100 K": 0.422, "150 K": 0.592, "200 K": 0.724, "250 K": 0.822, "300 K": 0.893, "400 K": 0.984, "500 K": 1.04, "600 K": 1.07}, "notes_on_the_results": {"cautions": ["In this cell, some interpolated modes away from Γ are imaginary, and are left out.", "In this cell, halving or doubling the Gaussian changes the value at 100 K by 13%."]}}, "dielectric_response": {"method": "Perturbation theory in r²SCAN+rVV10 by our DFT code, on a shifted 2×2×2 mesh, with the ions' part from the harmonic modes at Γ. One soft mode can dominate that part in a cell.", "known_error": "These weren't themselves checked against measurements. In 356 oxide cells both constants were a median 2% above those of a method in VASP, whose static constant erred by about 25% against measured oxides. That one was 1.6 to 1.8 times too high for five of nine films with much La or Zr, and only 0.4 to 0.6 of the four highest measured constants, those of Nb₂O₅, SrTa₂O₆, LaLuO₃ and a bismuth borate.", "electronic_dielectric_constant": 4.91, "static_dielectric_constant": 28.7, "mean_born_charges_e": {"Hf": 5.3, "Nb": 6.16, "O": -2.6, "Ti": 5.26}}, "notes_on_the_results": {"remarks": ["1 of the 6 melts showed Bragg peaks at first, and ended amorphous only when cooled again, faster."]}, "run_times": ["r²SCAN+rVV10 relaxation, perturbation theory with a field and Allen–Feldman sums in our DFT code (96 atoms): 695 s on 16 vCPUs (AMD EPYC)."]}